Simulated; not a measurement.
{"formula": "Rb4Au6S5", "space_group": "P-62c", "property": "Mössbauer parameters", "of": {"nucleus": "197Au"}, "method": {"name": "r²SCAN+rVV10", "program": "dft", "known_error": "Those of linear gold(I) were 11 to 38% too small, and those of square-planar gold(III) up to 1.9 mm/s off, most of all where the measured one is near zero."}, "notes": ["Spin–orbit coupling is left out, which can move the gradients at and beside Au. In our tests it moved some heavy elements' by next to nothing, and Bi's in Bi₂Se₃ by over half.", "The line was fitted to shifts from −1.47 to +2.45 mm/s, so one outside that range may be further off.", "The remaining notes are on the crystal's structure and ground state.", "The gap in r²SCAN+rVV10 is typically 20 to 30% too narrow, by our tests.", "With spin–orbit coupling a gap in r²SCAN+rVV10 is usually too narrow, so it needn't be nearer the real one than the gap without."], "caution": "The crystal's structure or ground state is in some doubt; see the notes after the results.", "values": {"sites": {"Au": {"isomer_shift_mm_per_s": null, "quadrupole_splitting_mm_per_s": -5.46, "Vzz_1e21_V_per_m2": -51.1, "asymmetry": 0.21, "Vzz_axis": "towards a neighbouring S"}}}, "structure": {"cell": {"a": 9.891, "c": 9.851}, "sites": [["Rb", "2a", 0, 0, 0], ["Rb", "6h", 0.0676, 0.4199, 0.25], ["Au", "12i", 0.1659, 0.7148, 0.5874], ["S", "4f", "1/3", "2/3", 0.0435], ["S", "6h", 0.2615, 0.2301, 0.25]], "relaxed_in": "r²SCAN+rVV10", "starting_structure": "a measured one from the Crystallography Open Database"}, "ground_state": {"method": "r²SCAN+rVV10", "program": "dft", "energy_above_hull_meV_per_atom": 0, "magnetic_order": "none"}, "notes_on_the_results": {"notes": ["The parameters are for atoms at rest. Velocities are for the γ ray of 77.3 keV. The splitting has the sign of eQVzz, for the ground level's tabulated quadrupole moment Q of +547 mb (Stone, IAEA, INDC(NDS)-0833, 2021).", "At Au the isomer shift comes out as +2.78 mm/s.", "By Löwdin's projections in the DFT code, Au's d orbitals hold 9.70 electrons, and dxy + dx²−y² − (dxz + dyz)/2 − dz² is +0.25, with z along the axis of Vzz. These counts move charge from anions to cations, so they compare only between sites with like neighbours, and to about 0.03 electron. A positive imbalance makes Vzz more positive, but uneven p orbitals, which aren't counted, often outweigh it.", "The isomer shift is against a source in Pt, from the density at the nucleus by a straight line that is fitted to the measured shifts of 12 sites. It misses those by nearly a fifth of their range, so the shift isn't given as a value.", "The remaining notes are on the crystal's structure and ground state.", "Learned potentials relaxed some other structures of this formula and put them higher, and DFT didn't calculate them, so one may still be lower.", "The ground state's band edges weren't searched for again with spin–orbit coupling, so its gap with that may be too wide."]}, "run_times": {"this_property": ["r²SCAN+rVV10 single point with electric field gradients (30 atoms, 4×4×4 k-mesh): 2.0 min on 4 vCPUs (Intel Xeon).", "r²SCAN+rVV10 single point (30 atoms, 4×4×4 k-mesh): 42 s on 16 vCPUs (AMD EPYC).", "Together these used 19 vCPU-minutes."]}}